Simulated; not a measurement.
{"formula": "Ca4IrIn", "space_group": "C2/c", "property": "orbital make-up of the electronic states", "method": {"name": "r²SCAN, with Löwdin's projections of the states", "program": "our DFT code", "known_error": "In our tests on 61 crystals, our DFT code and VASP agreed within 0.05 eV on a centre and 1 point on a share nine times in ten, but another choice of orbitals often changes a share by 10 to 60% of itself, and typically moves a centre by 0.1 eV, or by 0.3 for an early metal's d and 0.7 for a metal's p."}, "notes": ["Our DFT code projects the states on free atoms' orbitals, made orthogonal by Löwdin's method, and our own script averages over energy, so counts and shares are approximate.", "A shell's centre is the mean energy of the middle 80% of its filled states, over all its element's atoms, and its marks are the means around their 10% and 90% points. Its count includes its share of the bonds, so a formally empty shell has one too.", "Energies are from the Fermi level, and states are counted down to −12 eV, or −17 for In 5s and In 5p. A shell may have gaps between its marks, so its centre is a mean and needn't be a level. Weight in a distant band can pull a mark far out, and the centre too.", "Densities of states are of both spins, and are converged to about 5%, except beside narrow peaks and in dips. Those at the Fermi level are averaged over about 0.1 eV, so beside a steep edge they take in its tail.", "The rest of the states lies in shells that aren't named, such as most elements' outer s, or in no orbital, as between the atoms. Most metals' empty p shells aren't projected on, so their neighbours' counts and shares take in part of that weight.", "The empty d shell of Ca is projected on for the shares, and not for the counts.", "The d shell of Ca is wide enough to take in part of the neighbours' states, so its weight at the Fermi level can be too high.", "These states are calculated without spin–orbit coupling, which would split In 5p and Ir 5d."], "values": {"filled_shells": {"Ir 5d": {"electrons_per_atom": 8.8, "centre_eV": -2.14, "lower_mark_eV": -2.9, "upper_mark_eV": -1.0}, "In 5s": {"electrons_per_atom": 1.7, "centre_eV": -5.26, "lower_mark_eV": -5.9, "upper_mark_eV": -2.7}, "In 5p": {"electrons_per_atom": 3.6, "centre_eV": -1.15, "lower_mark_eV": -2.5, "upper_mark_eV": -0.3}}, "states_at_the_fermi_level_per_eV_per_atom": 0.39, "mean_states_per_eV_per_atom_in_ranges_from_the_fermi_level": {"−1.5 to 0 eV": 0.69, "−0.3 to 0 eV": 0.36, "0 to 0.3 eV": 0.51, "0 to 1.5 eV": 0.74}, "shares_at_the_fermi_level_percent": {"Ca 3d": 43, "In 5p": 24, "Ir 5d": 7, "In 5s": 1, "the rest": 25}, "states_at_the_fermi_level_per_eV_per_atom_of_its_element": {"Ca 3d": 0.25, "Ir 5d": 0.16, "In 5s": 0.02, "In 5p": 0.57}}, "structure": {"cell": {"a": 9.011, "b": 13.688, "c": 6.109, "beta": 110.07}, "sites": [["Ca", "8f", 0.1113, 0.1658, 0.0579], ["Ca", "8f", 0.216, 0.4286, 0.3597], ["Ir", "4e", 0, 0.0012, 0.25], ["In", "4e", 0, 0.633, 0.25]], "relaxed_in": "r²SCAN", "starting_structure": "a calculated one from the Alexandria database"}, "ground_state": {"method": "r²SCAN", "program": "our DFT code", "energy_above_hull_meV_per_atom": 0, "magnetic_order": "none"}, "notes_on_the_results": {"notes": ["Within 1.5 eV of the Fermi level the density of states, per eV and atom and averaged over about 0.1 eV, is highest (1.08) at +0.95 eV. Within 1.5 eV of the Fermi level it is lowest (0.36) at −0.20 eV."]}, "run_times": {"this_property": ["Our DFT code, r²SCAN single point with density of states, 2 runs (12 atoms, 150 k-points, 972-point k-mesh for the density of states): 53 to 57 s each on 16 vCPUs (AMD EPYC).", "Of these, the runs added for the analysis of the shells (methods run: r²SCAN) used 14 vCPU-minutes.", "Of these, the runs added for the analysis of the Fermi level (methods run: r²SCAN) used 15 vCPU-minutes.", "A calculation may also rest on runs that weren't added for it."]}}